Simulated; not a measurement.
{"guest": "Nb", "face": "IrAl(110)", "about": "Nb in place of Ir, from the face inwards. That bears on whether it gathers at the face of a growing film of IrAl, or is buried in it. The face was cut from the crystal with a = 3.01 Å, with Al and Ir outermost.", "method": "Plane-wave PAW DFT in VASP 6.6.1, with its usual datasets at 450 eV. rev-vdW-DF2 made the structures, from the proposals of the learned potential PET-MAD. RPBE, BEEF-vdW and r²SCAN+rVV10 are single points on those, with all lengths scaled to each one's own lattice. The face is an ideal one, in a small cell with no other defect, and energies are electronic unless they say otherwise. The slab is Al24Ir24, 10.8 Å thick with its lowest 16 atoms held, in a cell of 0.51 nm² by 24.1 Å. Its k-mesh is 3×3 for structures and 5×5 for energies, which are extrapolated from a Gaussian smearing of 0.2 eV, and have a dipole correction. The slab's runs have no spin, and each state was tested for a magnet from one start in rev-vdW-DF2. Against rev-vdW-DF2's, lengths are +0.8% in RPBE, +0.5% in BEEF-vdW, -0.5% in r²SCAN+rVV10. The guest is counted from solid Nb, and the atom that it replaces from solid Ir, which needn't be in equilibrium with this compound.", "search": "One Ir atom was replaced in each of 3 of its planes. At each site, PET-MAD relaxed 32 starts up to 1.5 Å off the site, and DFT the lowest one or two that stayed within 2.4 Å of it and left the other atoms on theirs. Any structure in which whole planes of the film had slid was set aside, even if lower, since these values are for the unfaulted film. The guest may be lower between the atoms, on top of the face, or where a neighbour has filled the site, none of which is sought here, and nor is any barrier.", "known_errors": ["Our check against measurements, mostly quoted ones, had only lone atoms in pure metals, with no halogen and only two on a lattice site. It added the interstitials' zero-point energies. For the deepest H's energy against the enthalpy of solution in the bulk, in 14 cases (H), rev-vdW-DF2 was off by a mean 0.11 eV (24% of their mean size), and by 21% in the changes between them, which met our mark. The first figure is 42% in RPBE, 52% in BEEF-vdW and 23% in r²SCAN+rVV10. For the face's state against the deepest, beside the enthalpy of segregation, in 15 cases (C, S, Si and H), rev-vdW-DF2 was off by a mean 0.29 eV (23% of their mean size), and by 56% in the changes between them, which missed our mark. The first figure is 25% in RPBE, 25% in BEEF-vdW and 30% in r²SCAN+rVV10. Those on a lattice site were off by 0.70 eV (50%) and 0.75 eV (79%), against measurements that we had marked beforehand as weak.", "In random samples, the differences between a case's states and tops moved by a mean 0.01 eV (1% of their mean size) and at most 0.10 eV, in 174 cases, with two more k-points each way in rev-vdW-DF2. Lone atoms' formation energies then moved by a mean 0.01 eV (1% of their mean size) and at most 0.14 eV, in 171 cases. The Bader charges' grid wasn't tested.", "Our DFT code, a second code with its own datasets, differed on the energies between states and tops by a mean 0.02 eV (1% of their mean size) and at most 0.14 eV, in 122 cases, and in r²SCAN+rVV10 by a mean 0.02 eV (1% of their mean size) and at most 0.15 eV, in 122 cases. It didn't repeat the formation energies.", "On lattice sites, a larger slab moved those differences in rev-vdW-DF2 by a mean 0.11 eV (13% of their mean size) and at most 0.53 eV, in 18 cases, and the formation energies by a mean 0.09 eV (5% of their mean size) and at most 0.59 eV, in 20 cases.", "Between the atoms, a larger slab moved those differences in rev-vdW-DF2 by a mean 0.08 eV (4% of their mean size) and at most 0.37 eV, in 9 cases, and the formation energies by a mean 0.05 eV (4% of their mean size) and at most 0.20 eV, in 9 cases.", "With three times the starts, on the same potential, 1 of 119 states and 1 of 15 tops were new or over 0.05 eV lower."], "sites": [{"site_under_the_outermost_atoms_Å": 0.3, "the_guest_lies": "in the site", "formation_energy_eV": {"rev-vdW-DF2": 1.22, "RPBE": 1.26, "BEEF-vdW": 1.39, "r²SCAN+rVV10": 1.27, "range": "0.17 eV, 13% of their mean size", "signs": "agree"}, "energy_over_that_at_4.4_Å_eV": {"rev-vdW-DF2": -1.43, "RPBE": -1.33, "BEEF-vdW": -1.26, "r²SCAN+rVV10": -1.72, "range": "0.46 eV, 32% of their mean size", "signs": "agree"}, "in_rev-vdW-DF2": {"move_off_the_site_Å": 0.2, "height_over_the_clean_face's_outermost_atoms_Å": -0.06, "nearest_neighbours_Å": {"Ir": [2.68, 2.68, 3.04, 3.05], "Al": [2.77, 2.77, 2.86, 2.86, 2.86, 2.86]}, "bader_charge_e": 0.75, "largest_move_of_a_film_atom_Å": 0.34, "it_and_its_neighbours_Å": "Nb 0.00 0.00 -0.06; Ir 2.18 -1.54 -0.27; Ir -2.18 1.54 -0.27; Al -1.22 0.86 -2.38; Al 1.22 -0.87 -2.38; Al -0.02 -2.86 0.08; Al 2.69 0.97 0.08; Al -2.69 -0.97 0.08; Al 0.02 2.86 0.08; Ir 1.20 1.70 -2.27; Ir -1.21 -1.71 -2.27"}}, {"site_under_the_outermost_atoms_Å": 2.3, "the_guest_lies": "in the site", "formation_energy_eV": {"rev-vdW-DF2": 1.55, "RPBE": 1.55, "BEEF-vdW": 1.67, "r²SCAN+rVV10": 1.69, "range": "0.14 eV, 9% of their mean size", "signs": "agree"}, "energy_over_that_at_4.4_Å_eV": {"rev-vdW-DF2": -1.11, "RPBE": -1.04, "BEEF-vdW": -0.97, "r²SCAN+rVV10": -1.31, "range": "0.34 eV, 31% of their mean size", "signs": "agree"}, "in_rev-vdW-DF2": {"move_off_the_site_Å": 0.5, "height_over_the_clean_face's_outermost_atoms_Å": -1.84, "nearest_neighbours_Å": {"Ir": [2.52, 2.52, 2.94, 2.94], "Al": [2.78, 2.78, 2.78, 2.78, 2.86, 2.86, 2.94, 2.94]}, "bader_charge_e": 0.94, "largest_move_of_a_film_atom_Å": 0.48, "it_and_its_neighbours_Å": "Nb 0.00 0.00 -1.84; Ir -1.15 -1.62 -0.29; Ir 1.15 1.63 -0.29; Al 0.01 -2.75 -2.28; Al -2.59 -0.91 -2.28; Al 2.59 0.91 -2.28; Al -0.01 2.75 -2.28; Al -1.42 1.01 0.42; Al 1.42 -1.01 0.42; Ir 2.36 -1.67 -2.34; Ir -2.36 1.67 -2.35; Al 1.20 -0.85 -4.39; Al -1.20 0.85 -4.39"}}, {"site_under_the_outermost_atoms_Å": 4.4, "the_guest_lies": "in the site", "formation_energy_eV": {"rev-vdW-DF2": 2.65, "RPBE": 2.59, "BEEF-vdW": 2.64, "r²SCAN+rVV10": 3.0, "range": "0.41 eV, 15% of their mean size", "signs": "agree"}, "in_rev-vdW-DF2": {"move_off_the_site_Å": 0.12, "height_over_the_clean_face's_outermost_atoms_Å": -4.31, "nearest_neighbours_Å": {"Al": [2.69, 2.69, 2.69, 2.69, 2.71, 2.71, 2.73, 2.73], "Ir": [2.9, 2.9, 2.96, 2.96, 3.06, 3.07]}, "bader_charge_e": 0.24, "largest_move_of_a_film_atom_Å": 0.18, "it_and_its_neighbours_Å": "Nb 0.00 0.00 -4.31; Al -2.53 -0.90 -4.37; Al -0.01 -2.69 -4.37; Al 2.53 0.90 -4.37; Al 0.01 2.69 -4.37; Al -1.26 0.89 -2.08; Al 1.26 -0.89 -2.08; Al 1.24 -0.87 -6.57; Al -1.23 0.88 -6.57; Ir 1.22 1.73 -2.33; Ir -1.22 -1.73 -2.32; Ir 2.41 -1.71 -4.41; Ir -2.41 1.71 -4.41; Ir -1.23 -1.73 -6.52; Ir 1.23 1.74 -6.52"}}], "run_times": ["rev-vdW-DF2 single points on a crystal at several volumes in VASP, 3 runs (1 to 2 atoms): 359 to 395 s each on 16 vCPUs (AMD EPYC).", "RPBE single points on a crystal at several volumes in VASP, 3 runs (1 to 2 atoms): 24 to 35 s each on 16 vCPUs (AMD EPYC, Intel Xeon).", "BEEF-vdW single points on a crystal at several volumes in VASP, 3 runs (1 to 2 atoms): 226 to 438 s each on 16 vCPUs (AMD EPYC, Intel Xeon).", "r²SCAN+rVV10 single points on a crystal at several volumes in VASP, 3 runs (1 to 2 atoms): 80 to 107 s each on 16 vCPUs (AMD EPYC).", "a search with the learned potential PET-MAD, 4 runs (48 atoms): 31 to 49 s each on 16 vCPUs (AMD EPYC, Intel Xeon).", "rev-vdW-DF2 relaxation of a slab in VASP, with the learned potential PET-MAD choosing the steps, 5 runs (48 atoms): 323 to 588 s each on 16 vCPUs (AMD EPYC, Intel Xeon).", "rev-vdW-DF2 single point on a slab in VASP, with Bader's charges by critic2, 4 runs (48 atoms): 276 to 469 s each on 16 vCPUs (AMD EPYC, Intel Xeon).", "RPBE, BEEF-vdW and r²SCAN+rVV10 single points on a slab in VASP, 4 runs (48 atoms): 1,588 to 1,854 s each on 16 vCPUs (AMD EPYC, Intel Xeon).", "rev-vdW-DF2 test for spin in VASP, 4 runs (48 atoms): 669 to 3,303 s each on 16 vCPUs (AMD EPYC)."]}